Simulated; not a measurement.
{"formula": "La3RhGa2", "space_group": "Pnma", "property": "electric field gradients and quadrupole couplings", "method": {"name": "r²SCAN", "program": "dft", "known_error": "In our tests on 74 crystals, 83 quadrupole couplings of various elements lay typically 10% from the measured ones, and within 25% four times in five, though small ones can be far off."}, "notes": ["The gradients are for atoms at rest. Vzz is the tensor's principal value of largest size. A coupling is the size of eQVzz/h, for the isotope's tabulated quadrupole moment Q (Stone, IAEA, INDC(NDS)-0833, 2021). A site's number counts its element's sites in the structure's order.", "At La1, La2, La3 and Rh, a coarser mesh of k-points may change the gradient by up to a quarter, or by 0.04 × 10²¹ V/m² where it is small."], "values": {"sites": {"La1": {"Vzz_1e21_V_per_m2": 6.28, "asymmetry": 0.26, "isotope": "139La", "quadrupole_coupling_size_MHz": 31.3, "highest_NQR_line_MHz": 6.66}, "La2": {"Vzz_1e21_V_per_m2": 7.61, "asymmetry": 0.69, "isotope": "139La", "quadrupole_coupling_size_MHz": 37.9, "highest_NQR_line_MHz": 7.7}, "La3": {"Vzz_1e21_V_per_m2": 13.3, "asymmetry": 0.22, "isotope": "139La", "quadrupole_coupling_size_MHz": 66.2, "highest_NQR_line_MHz": 14.1}, "Rh": {"Vzz_1e21_V_per_m2": -15.5, "asymmetry": 0.76}, "Ga1": {"Vzz_1e21_V_per_m2": -7.48, "asymmetry": 0.71, "Vzz_axis": "towards a neighbouring Rh", "isotope": "69Ga", "quadrupole_coupling_size_MHz": 30.9, "highest_NQR_line_MHz": 16.7}, "Ga2": {"Vzz_1e21_V_per_m2": -2.3, "asymmetry": 0.7, "Vzz_axis": "at 62° to its shortest bond (to Rh)", "isotope": "69Ga", "quadrupole_coupling_size_MHz": 9.52, "highest_NQR_line_MHz": 5.13}}}, "structure": {"cell": {"a": 12.566, "b": 4.214, "c": 12.395}, "sites": [["La", "4c", 0.0436, 0.25, 0.1285], ["La", "4c", 0.2353, 0.25, 0.7921], ["La", "4c", 0.3846, 0.25, 0.0477], ["Rh", "4c", 0.1383, 0.25, 0.3783], ["Ga", "4c", 0.3085, 0.25, 0.4991], ["Ga", "4c", 0.486, 0.25, 0.8109]], "relaxed_in": "r²SCAN", "starting_structure": "a calculated one from the Alexandria database"}, "ground_state": {"method": "r²SCAN", "program": "dft", "energy_above_hull_meV_per_atom": 33, "magnetic_order": "none"}, "notes_on_the_results": {"notes": ["By Löwdin's projections, Ga1's p orbital along the axis of Vzz holds 0.85 electrons, and the two across it 0.76 each on average; Ga2's p orbital along the axis of Vzz holds 0.81 electrons, and the two across it 0.76 each on average. These counts move charge from anions to cations, so they compare only between sites with like neighbours, and to about 0.03 electron. In our tests an imbalance of under 0.2 electron followed the gradient poorly."]}, "run_times": {"this_property": ["r²SCAN single point with electric field gradients, 2 runs (24 atoms): 32 s (144 k-points) and 76 s (288 k-points) on 16 vCPUs (Intel Xeon).", "r²SCAN single point (24 atoms, 144 k-points): 53 s on 16 vCPUs (Intel Xeon).", "Together these used 43 vCPU-minutes."]}}